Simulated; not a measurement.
{"formula": "C12H17KO", "space_group": "P2_1", "property": "refractive index and optical absorption", "method": {"name": "r²SCAN+rVV10 by independent particles, moved to HSE06's gap, without excitons, local fields, phonons or spin–orbit coupling", "program": "dft", "known_error": "In our tests on 54 crystals with direct gaps over 1.2 eV, it missed the refractive index measured below the gap by 3% on average, while Abbe numbers were about a quarter too high, and absorption near the edge was often only half the measured."}, "notes": ["Local fields would lower the index and the absorption most for light polarised perpendicular to its chains.", "The onsets share the error of HSE06's gap. In our tests on 150 semiconductors to which it gave 1 to 4 eV, HSE06 missed the measured gap by 0.3 eV on average, and was up to about 1 eV too narrow in ionic ones.", "Coordinates of k are in the reciprocal axes of the conventional cell.", "The remaining notes are on the crystal's structure and ground state.", "The gap in r²SCAN+rVV10 is typically 20 to 30% too narrow, by our tests."], "structure": {"cell": {"a": 9.259, "b": 6.406, "c": 9.865, "beta": 99.4}, "sites": [["K", "2a", 0.1676, 0.0271, 0.4856], ["H", "2a", 0.0272, 0.216, 0.7591], ["H", "2a", 0.0466, 0.0365, 0.8983], ["H", "2a", 0.037, 0.3549, 0.3215], ["H", "2a", 0.1066, 0.7046, 0.1316], ["H", "2a", 0.1182, 0.2217, 0.1096], ["H", "2a", 0.1551, 0.56, 0.7846], ["H", "2a", 0.2592, 0.1765, 0.2514], ["H", "2a", 0.2739, 0.3845, 0.1392], ["H", "2a", 0.2944, 0.8919, 0.8601], ["H", "2a", 0.3104, 0.6996, 0.9902], ["H", "2a", 0.298, 0.2378, 0.7521], ["H", "2a", 0.3127, 0.3072, 0.927], ["H", "2a", 0.357, 0.6836, 0.2618], ["H", "2a", 0.4565, 0.7431, 0.9001], ["H", "2a", 0.4585, 0.3625, 0.8365], ["H", "2a", 0.4838, 0.8111, 0.6896], ["H", "2a", 0.525, 0.8527, 0.4505], ["C", "2a", 0.032, 0.6108, 0.1822], ["C", "2a", 0.1171, 0.4455, 0.2754], ["C", "2a", 0.1961, 0.2977, 0.1897], ["C", "2a", 0.1968, 0.5128, 0.5315], ["C", "2a", 0.2204, 0.5441, 0.3929], ["C", "2a", 0.2734, 0.5709, 0.785], ["C", "2a", 0.2946, 0.6152, 0.6392], ["C", "2a", 0.3371, 0.7363, 0.8889], ["C", "2a", 0.3387, 0.664, 0.3673], ["C", "2a", 0.3393, 0.3564, 0.8279], ["C", "2a", 0.4099, 0.7348, 0.6079], ["C", "2a", 0.4343, 0.7593, 0.4727], ["O", "2a", 0.0925, 0.394, 0.5602]], "relaxed_in": "r²SCAN+rVV10", "starting_structure": "a measured one from the Crystallography Open Database"}, "values": {"refractive_index_at_long_wavelengths": 1.66, "electronic_permittivity": 2.77, "refractive_index_at_589_nm": 1.7, "refractive_index_at_589_nm_by_polarisation": {"along b": 1.64, "at 23° from a": 1.71, "at 13° from c": 1.76}, "birefringence_at_long_wavelengths": 0.1, "birefringence_at_589_nm": 0.118, "abbe_number": 23, "onset_of_direct_absorption_at_1_per_μm_eV": 4.27, "onset_above_band_gap_eV": 0.39, "onset_of_direct_absorption_at_10_per_μm_eV": 4.35, "direct_absorption_at_589_nm_per_μm": 0, "efficiency_of_an_ideal_solar_cell_0.5_μm_thick_by_direct_absorption_percent": 0.0}, "ground_state": {"method": "r²SCAN+rVV10", "program": "dft", "energy_above_hull_meV_per_atom": 79, "magnetic_order": "none"}, "notes_on_the_results": {"notes": ["Every transition is moved up by 0.73 eV, which makes the least direct gap 3.89 eV, as in HSE06. That is also its band gap, to within 0.02 eV.", "The transition across r²SCAN+rVV10's least direct gap, at a point near k = (0.37, 0, 0.38), is weak: its Kane energy 2|p|²/m is 0.02 eV, as a mean over polarisations. The first transition at that point whose mean Kane energy is 1 eV or more lies 0.50 eV higher.", "Direct absorption that is under 1 per μm, but can still matter in a thick piece, begins at the least direct gap of 3.89 eV.", "Some polarisation reaches 1 per μm at 4.26 eV, and at 4.40 eV all of them do, a spread of 0.13 eV. The first polarisation lies along c and the last along b, 90° apart.", "Up to 11 eV, the mean ε₂, smoothed, has 5 peaks, of which the lowest in energy and the most prominent are 2.6 at 4.5 eV, 2.8 at 5.0 eV, 1.7 at 6.0 eV and 2.2 at 6.5 eV.", "The remaining notes are on the crystal's structure and ground state.", "Its volume ends 7% smaller than in the measured structure from which it began. The calculation leaves out thermal and zero-point expansion."]}, "run_times": {"this_property": ["HSE06 single point with band energies (62 atoms, 12 k-points, bands at 7 k-points): 78 s on 16 vCPUs (AMD EPYC).", "r²SCAN+rVV10 single point with independent-particle optics, 2 runs (62 atoms, 32 k-points): 36 s (1 k-point for the optics, 85 empty bands) and 4.9 min (144 empty bands) on 16 vCPUs (AMD EPYC).", "Together these used 1.8 vCPU-hours."]}}